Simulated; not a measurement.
{"material": "amorphous Al₇₄Sr₂₆ oxide", "nominal_atomic_percent": {"Al": 31.22, "O": 57.81, "Sr": 10.97}, "how_its_cells_were_made": "The learned potential PET-MAD-S 1.6 cooled 6 melts of about 100 atoms (starting temperature 3400 to 4000 K) at 75 to 89 K/ps, with its pressure corrected to DFT's, to 45% of their starting temperature, and then to 300 K in a few ps. VASP, in r²SCAN+rVV10 without spin, then relaxed each glass's atoms and volume at 0 K. Springs kept the hot anions from pairing. So fast a quench leaves more disorder than a real glass has, and the composition may really crystallise or unmix.", "cell": "Number 1 of 6. One cell's values scatter about the glass's.", "atoms_in_the_cell": {"Al": 32, "O": 59, "Sr": 11}, "structure": {"method": "A learned potential's quench, last relaxed in r²SCAN+rVV10 by our DFT code.", "cubic_cell_side_angstrom": 11.167, "positions_angstrom": {"Al": [[3.79, 6.83, 0.94], [1.29, 2.47, 4.44], [8.0, 4.85, 3.86], [5.82, 0.25, 5.8], [10.36, 0.38, 8.72], [0.72, 0.38, 2.34], [2.94, 9.87, 0.72], [6.0, 9.22, 0.68], [9.82, 7.12, 0.67], [6.83, 2.73, 1.38], [1.05, 10.88, 6.49], [1.86, 9.88, 8.98], [0.02, 5.3, 4.87], [5.52, 4.64, 8.78], [3.19, 9.28, 5.42], [4.06, 0.71, 8.18], [6.56, 2.78, 6.17], [10.85, 2.97, 9.08], [4.03, 6.39, 6.65], [9.01, 7.25, 3.73], [3.41, 1.57, 5.54], [2.83, 3.64, 8.03], [10.71, 5.27, 10.35], [9.88, 10.21, 4.46], [1.34, 1.06, 10.88], [4.16, 2.57, 10.7], [8.39, 9.03, 9.57], [1.72, 7.05, 10.41], [8.2, 4.39, 10.45], [0.95, 5.42, 7.68], [3.01, 6.47, 3.94], [7.18, 11.0, 3.17]], "O": [[0.73, 2.0, 2.9], [10.47, 10.9, 5.96], [9.67, 5.56, 3.99], [2.22, 8.23, 9.21], [3.25, 8.23, 3.93], [0.05, 0.54, 0.75], [0.5, 1.38, 9.41], [9.68, 7.79, 2.23], [5.35, 6.07, 7.75], [8.75, 0.18, 3.77], [7.59, 3.95, 5.33], [3.01, 2.71, 4.18], [6.32, 3.46, 7.74], [4.02, 3.84, 9.37], [5.22, 2.0, 5.26], [5.32, 7.63, 1.07], [0.53, 6.22, 9.16], [8.19, 8.08, 8.11], [9.51, 8.41, 10.74], [6.81, 9.35, 10.31], [5.44, 11.0, 7.5], [2.71, 5.33, 7.29], [0.33, 6.53, 0.41], [11.0, 5.99, 6.48], [3.49, 2.19, 7.26], [1.57, 1.21, 5.66], [0.2, 3.7, 10.7], [9.53, 4.39, 9.13], [3.56, 5.83, 2.39], [4.71, 1.26, 9.69], [1.48, 9.35, 5.75], [7.28, 3.97, 2.55], [5.08, 2.98, 0.99], [7.1, 9.64, 2.02], [9.01, 10.71, 9.44], [9.69, 1.9, 8.1], [7.32, 1.22, 6.35], [9.18, 5.57, 0.18], [4.05, 8.15, 6.49], [7.41, 6.53, 3.92], [2.52, 8.16, 0.79], [7.78, 2.81, 11.06], [4.2, 5.8, 5.02], [2.16, 10.66, 10.52], [0.31, 10.26, 8.18], [1.31, 6.08, 3.99], [6.25, 10.36, 4.48], [0.18, 3.61, 5.08], [1.04, 3.68, 8.09], [6.84, 5.17, 9.75], [2.24, 10.68, 2.12], [2.68, 10.85, 7.78], [9.48, 8.52, 4.82], [10.97, 10.29, 3.11], [4.61, 10.27, 0.85], [2.6, 2.16, 0.26], [2.96, 5.88, 10.89], [6.65, 1.22, 2.25], [3.87, 10.99, 5.25]], "Sr": [[7.2, 1.24, 8.94], [9.29, 10.38, 1.04], [1.64, 4.2, 1.35], [4.19, 0.91, 2.46], [9.5, 1.92, 5.61], [8.02, 5.66, 7.48], [10.47, 8.35, 7.03], [4.95, 4.08, 3.49], [1.0, 8.32, 2.81], [5.71, 8.13, 3.57], [5.57, 8.58, 8.33]]}}, "density": {"method": "The volume that VASP's r²SCAN+rVV10 gave after the learned potential's quench.", "known_error": "It was 4% from the measured density (root mean square) in 45 oxide glasses and dense films.", "g_per_cm3": 3.3}, "thermal_conductivity": {"method": "Calculated by the harmonic theory of Allen and Feldman, in r²SCAN+rVV10 without spin, by our plane-wave PAW DFT code. That relaxed the cell's atoms again at its volume, to 0.003 eV/Å, and found its force constants by perturbation theory, at 500 eV and Γ. They were interpolated to 4×4×4 wavevectors, with the long-ranged forces of the Born charges. A mode's diffusivity sums its couplings to the others by the heat flux, and we gave that sum's delta function a Gaussian's standard deviation of 1.3 meV, which is four spacings of the lower half of the modes. The modes have Bose–Einstein statistics, and the structure is frozen at every temperature. Anharmonicity, the long free paths of sound waves, any electrons' heat and a film's interfaces are left out.", "known_error": "It usually reads low, and it failed its check on films. For about 55 bulk oxide glasses at room temperature, it gave a median 0.8 of the measured value, and 0.65 to 1.1 for eight in ten. About a quarter of those were measured as diffusivities, which we multiplied by our own heat capacities. For 19 oxide and nitride films the median was 0.8 too, but that range was 0.5 to 1.6, and it predicted the changes between one laboratory's films no better than assuming none. In–Zn and In–Ga–Zn oxides read 0.45 to 0.75, and no oxide of Hf or Zr could be checked. Other temperatures are nearly unchecked, and the cold values can be much lower still, as Si₃N₄'s was at 100 K.", "at_300_k_w_per_m_k": 0.903, "along_x_y_and_z_at_300_k_w_per_m_k": [0.927, 0.943, 0.839], "by_temperature_w_per_m_k": {"100 K": 0.415, "150 K": 0.601, "200 K": 0.735, "250 K": 0.832, "300 K": 0.903, "400 K": 0.994, "500 K": 1.05, "600 K": 1.08}}, "dielectric_response": {"method": "Perturbation theory in r²SCAN+rVV10 by our DFT code, on a shifted 2×2×2 mesh, with the ions' part from the harmonic modes at Γ. One soft mode can dominate that part in a cell.", "known_error": "These weren't themselves checked against measurements. In 356 oxide cells both constants were a median 2% above those of a method in VASP, whose static constant erred by about 25% against measured oxides. That one was 1.6 to 1.8 times too high for five of nine films with much La or Zr, and only 0.4 to 0.6 of the four highest measured constants, those of Nb₂O₅, SrTa₂O₆, LaLuO₃ and a bismuth borate.", "electronic_dielectric_constant": 2.71, "static_dielectric_constant": 8.27, "mean_born_charges_e": {"Al": 2.53, "O": -1.82, "Sr": 2.41}}, "run_times": ["r²SCAN+rVV10 relaxation, perturbation theory with a field and Allen–Feldman sums in our DFT code (102 atoms): 431 s on 16 vCPUs (AMD EPYC)."]}